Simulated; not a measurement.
{"formula": "BaLaCuSe2S", "space_group": "Cmcm", "property": "electric field gradients and quadrupole couplings", "method": {"name": "r²SCAN+rVV10", "program": "dft", "known_error": "In our tests on 74 crystals, 83 quadrupole couplings of various elements lay typically 10% from the measured ones, and within 25% four times in five, though small ones can be far off."}, "notes": ["The gradients are for atoms at rest. Vzz is the tensor's principal value of largest size. A coupling is the size of eQVzz/h, for the isotope's tabulated quadrupole moment Q (Stone, IAEA, INDC(NDS)-0833, 2021).", "The remaining notes are on the crystal's structure and ground state.", "r²SCAN+rVV10 puts Cu's and Ag's filled d levels too high, so such a compound's gap is typically 0.6 to 1.1 eV too narrow, and can close."], "caution": "Some of these results are doubtful; see the notes after them.", "values": {"sites": {"Ba": {"Vzz_1e21_V_per_m2": 2.52, "asymmetry": 0.53, "isotope": "137Ba", "quadrupole_coupling_size_MHz": 14.4, "highest_NQR_line_MHz": 7.51}, "La": {"Vzz_1e21_V_per_m2": -3.97, "asymmetry": 0.65, "isotope": "139La", "quadrupole_coupling_size_MHz": 19.8, "highest_NQR_line_MHz": 4.04}, "Cu": {"Vzz_1e21_V_per_m2": -1.17, "asymmetry": 0.24, "Vzz_axis": "along c", "isotope": "63Cu", "quadrupole_coupling_size_MHz": 6.23, "highest_NQR_line_MHz": 3.15}, "Se": {"Vzz_1e21_V_per_m2": 11.6, "asymmetry": 0.25}, "S": {"Vzz_1e21_V_per_m2": 6.38, "asymmetry": 0.8, "isotope": "33S", "quadrupole_coupling_size_MHz": 10.7, "highest_NQR_line_MHz": 5.9}}}, "structure": {"cell": {"a": 4.225, "b": 13.765, "c": 10.831}, "sites": [["Ba", "4c", 0, 0.2652, 0.25], ["La", "4a", 0, 0, 0], ["Cu", "4c", 0, 0.5321, 0.25], ["Se", "8f", 0, 0.3573, 0.5712], ["S", "4c", 0, 0.9379, 0.25]], "relaxed_in": "r²SCAN+rVV10", "starting_structure": "a calculated one from the Open Quantum Materials Database"}, "ground_state": {"method": "r²SCAN+rVV10", "program": "dft", "energy_above_hull_meV_per_atom": 2, "magnetic_order": "none"}, "notes_on_the_results": {"notes": ["By Löwdin's projections, Cu's d orbitals hold 9.79 electrons, and dxy + dx²−y² − (dxz + dyz)/2 − dz² is +0.02, with z along the axis of Vzz. These counts move charge from anions to cations, so they compare only between sites with like neighbours, and to about 0.03 electron. A positive imbalance makes Vzz more positive, but uneven p orbitals, which aren't counted, often outweigh it.", "Where the asymmetry is near 1, Vzz's sign and axis say little."]}, "run_times": {"this_property": ["r²SCAN+rVV10 single point with electric field gradients (12 atoms, 144 k-points): 35 s on 4 vCPUs (AMD EPYC).", "r²SCAN+rVV10 single point (12 atoms, 144 k-points): 42 s on 4 vCPUs (AMD EPYC).", "Together these used 5.1 vCPU-minutes."]}}